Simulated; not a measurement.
{"material": "amorphous Si₄₉H₄₀N₁₁ at 1.806 g/cm³", "nominal_atomic_percent": {"H": 40.0, "N": 11.0, "Si": 49.0}, "how_its_cells_were_made": "Learned potentials (NEPs) cooled 6 melts of about 138 atoms (starting temperature 2500 to 3000 K) at 5.5 to 360 K/ps, at the stated density. Of several coolings of each, the amorphous one of lowest energy was annealed by the learned potential PET-MAD. The amorphous ones were 4 from NEP89 and 2 from the NEP fitted to PBEsol. VASP, in r²SCAN+rVV10 without spin, then relaxed each glass's atoms at 0 K. Springs hindered gas molecules from forming while it was hot. The density is an input. So fast a quench leaves far more dangling bonds than a real film has, and the composition may really crystallise or unmix.", "cell": "Number 1 of 6. One cell's values scatter about the glass's.", "atoms_in_the_cell": {"H": 55, "N": 15, "Si": 67}, "structure": {"method": "A learned potential's quench, last relaxed in r²SCAN+rVV10 by our DFT code.", "cubic_cell_side_angstrom": 12.545, "positions_angstrom": {"H": [[2.13, 0.14, 9.29], [3.34, 7.68, 4.34], [12.08, 5.62, 3.95], [3.72, 5.36, 3.74], [12.15, 9.86, 12.41], [0.75, 7.45, 4.16], [4.55, 0.3, 0.36], [3.23, 4.46, 6.05], [10.5, 1.85, 0.19], [10.91, 11.68, 10.43], [6.33, 4.8, 4.52], [3.92, 7.16, 6.34], [2.88, 9.89, 5.11], [3.38, 6.36, 10.93], [10.16, 10.35, 6.26], [7.37, 3.02, 5.0], [7.32, 7.39, 1.65], [5.12, 7.1, 2.85], [4.57, 8.31, 9.79], [2.4, 8.72, 1.38], [11.62, 5.94, 6.11], [12.09, 3.36, 3.16], [9.46, 2.72, 2.21], [7.75, 10.28, 8.6], [8.7, 3.94, 9.23], [5.11, 10.64, 12.04], [2.6, 3.36, 4.23], [5.51, 4.58, 7.28], [4.2, 9.82, 1.62], [7.82, 8.99, 5.58], [5.99, 10.04, 3.21], [0.53, 12.49, 11.11], [10.05, 4.36, 4.01], [1.36, 5.72, 5.3], [1.85, 3.2, 1.58], [10.09, 10.31, 11.57], [6.58, 8.75, 11.64], [1.65, 0.34, 1.17], [8.09, 2.4, 7.07], [10.47, 9.51, 9.25], [5.62, 6.95, 5.32], [2.37, 1.75, 11.17], [12.46, 1.78, 2.02], [1.72, 10.82, 10.45], [8.72, 8.47, 12.27], [6.74, 7.91, 9.41], [2.26, 8.93, 11.77], [8.17, 5.15, 2.11], [1.75, 8.68, 6.46], [1.48, 10.47, 1.27], [7.77, 11.43, 4.95], [1.86, 9.45, 3.35], [3.81, 12.19, 10.95], [11.83, 1.25, 4.23], [4.54, 8.25, 11.84]], "N": [[11.92, 8.07, 7.51], [9.35, 7.18, 6.54], [9.92, 7.09, 1.95], [8.95, 0.12, 1.81], [10.41, 11.53, 3.94], [10.01, 8.78, 4.16], [12.41, 9.73, 5.08], [8.0, 6.84, 4.11], [9.76, 9.97, 1.62], [10.57, 5.75, 8.53], [0.15, 10.38, 7.87], [7.7, 10.9, 12.5], [0.24, 8.65, 10.19], [11.86, 11.8, 1.66], [12.12, 9.01, 2.37]], "Si": [[6.58, 10.91, 9.29], [8.32, 6.6, 2.44], [3.46, 8.7, 8.88], [8.19, 0.93, 7.36], [0.52, 3.71, 9.71], [5.94, 5.7, 0.32], [3.37, 2.09, 4.31], [3.36, 11.14, 4.48], [10.98, 2.75, 7.54], [11.28, 4.6, 3.21], [0.66, 6.15, 0.41], [2.47, 4.18, 0.63], [1.76, 0.35, 4.26], [9.0, 1.5, 2.93], [4.83, 3.8, 1.09], [11.85, 9.18, 8.84], [7.61, 12.48, 0.67], [4.52, 10.72, 8.19], [6.43, 10.22, 11.51], [1.95, 5.09, 6.51], [10.73, 10.17, 4.9], [3.3, 6.71, 7.63], [8.82, 8.0, 5.11], [11.29, 2.21, 9.86], [6.96, 12.52, 5.57], [8.09, 6.05, 7.1], [9.92, 4.89, 11.79], [0.37, 9.19, 6.62], [5.16, 2.15, 2.79], [3.72, 6.76, 3.24], [5.42, 0.16, 1.57], [0.73, 3.25, 7.39], [3.82, 1.37, 6.58], [12.5, 12.11, 7.86], [10.48, 0.6, 6.87], [11.46, 5.51, 10.03], [10.95, 5.81, 1.22], [12.21, 7.35, 11.23], [9.82, 2.56, 11.61], [7.61, 5.39, 11.25], [6.11, 3.47, 11.53], [12.02, 0.07, 10.08], [10.92, 6.74, 7.14], [7.65, 1.61, 11.45], [2.4, 3.24, 11.04], [5.0, 5.34, 8.48], [4.83, 1.67, 8.69], [10.22, 11.53, 2.22], [6.95, 6.45, 9.18], [7.04, 1.86, 4.12], [0.01, 10.26, 1.21], [4.77, 10.72, 2.66], [10.51, 0.64, 4.54], [1.46, 1.02, 6.62], [0.58, 8.86, 3.75], [6.8, 6.07, 5.12], [4.8, 11.86, 6.15], [0.52, 0.44, 2.14], [6.95, 0.7, 9.31], [2.48, 7.23, 1.33], [3.58, 12.43, 9.5], [4.43, 3.58, 9.91], [9.1, 9.87, 0.03], [10.44, 8.63, 2.49], [9.47, 4.44, 8.04], [1.81, 9.35, 10.42], [4.04, 6.91, 12.16]]}}, "density": {"method": "It's an input.", "g_per_cm3": 1.81}, "pressure": {"method": "The static pressure at that density, in r²SCAN+rVV10 by our DFT code.", "known_error": "It was within 1.5 GPa of VASP's in 19 films. It depends on the quench, and isn't a prediction of a deposited film's stress.", "gpa": 0.1}, "thermal_conductivity": {"method": "Calculated by the harmonic theory of Allen and Feldman, in r²SCAN+rVV10 without spin, by our plane-wave PAW DFT code. That relaxed the cell's atoms again at its volume, to 0.003 eV/Å, and found its force constants by perturbation theory, at 500 eV and the k-point (¼, ¼, ¼). They were interpolated to 4×4×4 wavevectors, with the long-ranged forces of the Born charges. A mode's diffusivity sums its couplings to the others by the heat flux, and we gave that sum's delta function a Gaussian's standard deviation of 1.2 meV, which is four spacings of the lower half of the modes. The modes have Bose–Einstein statistics, and the structure is frozen at every temperature. Anharmonicity, the long free paths of sound waves, any electrons' heat and a film's interfaces are left out.", "known_error": "It failed its check, and can read far too low. For 17 films of silicon nitride, silicon and carbon at room temperature, it gave a median 0.7 of the measured value, and 0.4 to 1.0 for eight in ten. It told them apart no better than one constant does. Hydrogenated silicon came out at a third of the measured value, and a bulk diamond-like carbon at under a tenth. Three carbon films read 0.8 to 1.5 at room temperature, and 0.4 to 0.9 at 100 K.", "at_300_k_w_per_m_k": 0.442, "along_x_y_and_z_at_300_k_w_per_m_k": [0.452, 0.416, 0.458], "by_temperature_w_per_m_k": {"100 K": 0.267, "150 K": 0.34, "200 K": 0.387, "250 K": 0.419, "300 K": 0.442, "400 K": 0.471, "500 K": 0.488, "600 K": 0.498}}, "dielectric_response": {"method": "Perturbation theory in r²SCAN+rVV10 by our DFT code, on a shifted 2×2×2 mesh, with the ions' part from the harmonic modes at Γ. One soft mode can dominate that part in a cell.", "known_error": "These weren't checked against measurements, and defect levels in a quenched cell's gap can inflate them. In 16 cells the electronic constant was a median 7% above that of a method in VASP, and the static one 11%.", "electronic_dielectric_constant": 6.63, "static_dielectric_constant": 8.96, "mean_born_charges_e": {"H": -0.49, "N": -2.83, "Si": 1.04}}, "notes_on_the_results": {"remarks": ["The cells together hold free molecules, which a real film might lose: 1 H3N, 1 H4N."]}, "run_times": ["r²SCAN+rVV10 relaxation, perturbation theory with a field and Allen–Feldman sums in our DFT code (137 atoms): 2,251 s on 16 vCPUs (AMD EPYC)."]}